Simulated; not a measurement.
{"formula": "SrVO3", "space_group": "P2_1/m", "property": "infrared spectrum", "method": {"name": "r²SCAN+U (U = 1 eV on V), from the harmonic vibrations at Γ and the Born charges, with those charges from Berry phases, and with the electronic permittivity in HSE06", "program": "dft", "known_error": "In our tests of r²SCAN on 200 measured infrared and Raman lines of 41 crystals, half of the frequencies were within 1.6% and nine in ten within 7%, soft ones worst, but no intensity was compared with a measurement; none of those tests was on a magnet."}, "notes": ["In our tests HSE06's electronic permittivity was 5% below the measured one in MnO, and 7 to 25% below PBEsol+U's in four oxides.", "By symmetry, the optical modes are 10Ag + 5Bg, seen in Raman spectra alone; and 4Au + 8Bu, seen in infrared spectra alone.", "Only a few kinds of bond are examined in naming a mode's motion, so it may also stretch others.", "The lines are at their harmonic, transverse frequencies. Stability away from Γ wasn't calculated. Intensities are areas, averaged over directions and for a mole of the formula as it's written. A relative one has the largest as 100, and is null where symmetry forbids the line. Brackets give the direction of the field that is absorbed. Only the main shares of the kinetic energy are given.", "The remaining notes are on the crystal's structure and ground state.", "r²SCAN+U can choose the wrong magnetic order, or give one to a crystal that really has none.", "A U can give moments to a compound with one d electron that really has none, as it does the metal SrVO₃, and VO₂, whose ions really pair."], "caution": "The crystal's structure or ground state is in some doubt; see the notes after the results.", "values": {"infrared_active_lines": 12, "strongest_line_cm-1": 642, "its_intensity_km_per_mol": 1974, "total_intensity_km_per_mol": 4805, "highest_polar_longitudinal_frequency_cm-1": 894, "lines": [{"frequency_cm-1": 100, "symmetry": "Ag", "relative_intensity": null, "raman_active": true, "kinetic_energy": "Sr 84%"}, {"frequency_cm-1": 116, "symmetry": "Bg", "relative_intensity": null, "raman_active": true, "kinetic_energy": "Sr 87%"}, {"frequency_cm-1": 131, "symmetry": "Ag", "relative_intensity": null, "raman_active": true, "kinetic_energy": "Sr 84%, O 16%"}, {"frequency_cm-1": 132, "symmetry": "Bu (⊥ b)", "relative_intensity": 5, "raman_active": false, "kinetic_energy": "Sr 48%, O 27%, V 25%"}, {"frequency_cm-1": 149, "symmetry": "Au (∥ b)", "relative_intensity": 0, "raman_active": false, "kinetic_energy": "V 48%, Sr 45%"}, {"frequency_cm-1": 161, "symmetry": "Bu (⊥ b)", "relative_intensity": 18, "raman_active": false, "kinetic_energy": "Sr 50%, O 39%"}, {"frequency_cm-1": 166, "symmetry": "Ag", "relative_intensity": null, "raman_active": true, "kinetic_energy": "O 54%, V 26%, Sr 20%"}, {"frequency_cm-1": 208, "symmetry": "Bg", "relative_intensity": null, "raman_active": true, "kinetic_energy": "V 89%"}, {"frequency_cm-1": 213, "symmetry": "Bu (⊥ b)", "relative_intensity": 0, "raman_active": false, "kinetic_energy": "O 88%"}, {"frequency_cm-1": 238, "symmetry": "Ag", "relative_intensity": null, "raman_active": true, "kinetic_energy": "O 75%, V 21%"}, {"frequency_cm-1": 271, "symmetry": "Au (∥ b)", "relative_intensity": 57, "raman_active": false, "kinetic_energy": "O 73%, V 22%", "motion": "stretches V–O"}, {"frequency_cm-1": 273, "symmetry": "Ag", "relative_intensity": null, "raman_active": true, "kinetic_energy": "O 94%"}, {"frequency_cm-1": 294, "symmetry": "Bu (⊥ b)", "relative_intensity": 6, "raman_active": false, "kinetic_energy": "O 93%"}, {"frequency_cm-1": 300, "symmetry": "Bg", "relative_intensity": null, "raman_active": true, "kinetic_energy": "O 92%"}, {"frequency_cm-1": 326, "symmetry": "Ag", "relative_intensity": null, "raman_active": true, "kinetic_energy": "O 63%, V 30%"}, {"frequency_cm-1": 334, "symmetry": "Au (∥ b)", "relative_intensity": 9, "raman_active": false, "kinetic_energy": "O 96%"}, {"frequency_cm-1": 347, "symmetry": "Bg", "relative_intensity": null, "raman_active": true, "kinetic_energy": "O 97%"}, {"frequency_cm-1": 400, "symmetry": "Ag", "relative_intensity": null, "raman_active": true, "kinetic_energy": "V 54%, O 45%"}, {"frequency_cm-1": 404, "symmetry": "Au (∥ b)", "relative_intensity": 11, "raman_active": false, "kinetic_energy": "O 98%", "motion": "stretches V–O"}, {"frequency_cm-1": 416, "symmetry": "Bu (⊥ b)", "relative_intensity": 3, "raman_active": false, "kinetic_energy": "O 72%, V 26%"}, {"frequency_cm-1": 562, "symmetry": "Bg", "relative_intensity": null, "raman_active": true, "kinetic_energy": "O 100%", "motion": "stretches V–O"}, {"frequency_cm-1": 598, "symmetry": "Ag", "relative_intensity": null, "raman_active": true, "kinetic_energy": "O 90%", "motion": "stretches V–O"}, {"frequency_cm-1": 642, "symmetry": "Bu (⊥ b)", "relative_intensity": 100, "raman_active": false, "kinetic_energy": "O 64%, V 36%", "motion": "stretches V–O"}, {"frequency_cm-1": 664, "symmetry": "Bu (⊥ b)", "relative_intensity": 15, "raman_active": false, "kinetic_energy": "O 72%, V 28%", "motion": "stretches V–O"}, {"frequency_cm-1": 692, "symmetry": "Ag", "relative_intensity": null, "raman_active": true, "kinetic_energy": "O 65%, V 34%", "motion": "stretches V–O"}, {"frequency_cm-1": 746, "symmetry": "Bu (⊥ b)", "relative_intensity": 19, "raman_active": false, "kinetic_energy": "O 94%", "motion": "stretches V–O"}, {"frequency_cm-1": 818, "symmetry": "Ag", "relative_intensity": null, "raman_active": true, "kinetic_energy": "O 89%", "motion": "stretches V–O"}]}, "structure": {"cell": {"a": 5.842, "b": 4.006, "c": 6.907, "beta": 110.38}, "sites": [["Sr", "2e", 0.0145, 0.25, 0.2623], ["V", "2e", 0.4976, 0.25, 0.8392], ["O", "2e", 0.2082, 0.25, 0.6437], ["O", "2e", 0.5169, 0.25, 0.1178], ["O", "2e", 0.7943, 0.25, 0.8355]], "relaxed_in": "r²SCAN+U (U = 1 eV on V)", "starting_structure": "a calculated one from the Open Quantum Materials Database"}, "ground_state": {"method": "r²SCAN+U", "program": "dft", "energy_above_hull_meV_per_atom": 24, "magnetic_order": "ferromagnetic", "kind_of_order_is_decided_in_this_method": false}, "notes_on_the_results": {"notes": ["The Born charges, as means over directions and each element's atoms, are 2.64 for Sr, 4.05 for V and −2.23 for O. A line's dipole needn't follow from the mean Born charges, since their principal values run from 2.39 to 5.43 for V and from −4.16 to −1.07 for O.", "The remaining notes are on the crystal's structure and ground state.", "The crystal lies 24 meV per atom above another structure of this formula, one built by analogy with a form of CaVO₃, in space group Cmmm.", "Another structure of this formula, a measured one (COD 1512117) in space group Pm-3m, lies 12 meV per atom below the crystal.", "The magnetic order is undecided, since the lowest states are too close to rank with confidence.", "The gap depends on the order: in r²SCAN+U and on the same k-points, another state, with opposed spins and no net moment, has a gap that is 0.08 eV wider."]}, "run_times": {"this_property": ["r²SCAN+U finite-difference Γ-point phonons with their ground state (10 atoms, 168 k-points, spin-polarised): 1.8 min on 16 vCPUs (AMD EPYC).", "r²SCAN+U single point with Berry-phase polarisation, 21 runs (10 atoms, 378 k-points, spin-polarised): 9 to 66 s each on 16 vCPUs, summing to 9.9 min.", "HSE06 single point (10 atoms, 54 k-points, spin-polarised): 87 s on 16 vCPUs (AMD EPYC).", "HSE06 DFPT permittivity and Born charges with their ground state (10 atoms, 54 k-points, further k-points of its own for the field's response, spin-polarised): 4.0 min on 32 vCPUs (Intel Xeon).", "Together these used 5.6 vCPU-hours."]}}